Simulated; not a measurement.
{"formula": "SrP3", "space_group": "C2/m", "property": "point defect", "of": {"defect": "N on P's site", "site": ["P", "8j", 0.1513, 0.2476, 0.987]}, "method": {"name": "r²SCAN supercell at one k-point, searched from several starting structures in PBEsol, corrected for its size, and set against HSE06's band edges", "program": "VASP 6.6.1, with our DFT code for the band edges and the permittivity, and pydefect 0.10.1 for the correction"}, "notes": ["N₂ is taken as no richer than at 1000 K and 1 bar, and all else is at 0 K."], "caution": "Some of these results are doubtful; see the notes after them.", "structure": {"cell": {"a": 11.533, "b": 7.442, "c": 8.612, "beta": 103.82}, "sites": [["Sr", "4i", 0.0423, 0, 0.2401], ["Sr", "4i", 0.2933, 0, 0.7234], ["P", "4i", 0.3275, 0, 0.3396], ["P", "4i", 0.4154, 0, 0.1338], ["P", "8j", 0.0976, 0.263, 0.5235], ["P", "8j", 0.1513, 0.2476, 0.987]], "relaxed_in": "r²SCAN", "starting_structure": "a calculated one from the Materials Project"}, "values": {"host_band_gap_eV": 0.97, "stable_charges": [0], "transition_levels": [], "formation_energy_with_fermi_level_at_valence_band_top_eV": {"+2": 2.14, "+1": 1.75, "0": 1.58, "-1": 3.26, "-2": 4.26}, "formation_energy_with_fermi_level_in_mid_gap_eV": 1.58, "growth_for_these_energies": {"favours_the_defect": "most", "chemical_potentials_from_elements_at_0_K_eV": {"N": -1.14, "P": -0.27}, "in_equilibrium_with": ["solid SrP₂ from the Materials Project", "solid SrP₂N₄ from the Materials Project"]}}, "ground_state": {"method": "r²SCAN", "program": "our DFT code", "energy_above_hull_meV_per_atom": 0, "magnetic_order": "none"}, "notes_on_the_results": {"notes": ["Charges from +2 to −2 were calculated, in a supercell of 48 atoms whose images lie 9.9 Å apart. There, at one mean-value k-point, away from Γ, VASP relaxed 21 defect structures with PBEsol, and then, with r²SCAN, the best at each charge that the defect held. A relaxation stops, often at its first step in the second functional, once it is predicted to gain under 4 meV more in the first or 8 meV in the second, and that gain is counted. One that runs out of steps may have up to 50 meV left. The size correction (after Kumagai and Oba) uses a static permittivity of 12.3 to 17.6 by axis. Of three sites it is on the one that is lowest at a charge of 0, by 0.17 and 0.44 eV in PBEsol. Its other charges were started only there, and on another site its levels may differ. Of the four sites that P has, only three were calculated.", "Aligned by the mean electrostatic potential, HSE06's valence-band top lies 0.27 eV below r²SCAN's, and its conduction-band bottom 0.11 eV above r²SCAN's, whose gap is 0.59 eV with the supercell's settings. Unless it is said below, a deep level stays put while those edges move, so its depth changes by that edge's shift.", "The defect is neutral at every Fermi level, with no level in the gap. No positive state was found to be stable in the gap (though the crossing (+1/0) lies only 0.17 eV inside the valence band).", "At a charge of 0, it has 2 P at 1.68 to 1.77 Å, where P had 2 P at 2.20 to 2.23 Å, and lies 0.4 Å off the site.", "At a charge of −2 it or the atoms near it can rearrange, but the best such structure that was found misses being stable by 0.75 eV where it comes nearest: it has 1 P at 1.67 Å, where P had 2 P at 2.20 to 2.23 Å (of which 1 P is now 3.42 Å away), and lies 1.1 Å off the site, and one Sr atom has moved 1.1 Å towards the defect's site.", "At a charge of +2 and +1, where it isn't stable, the last carriers may be the band's own, which only so small a cell holds near the defect. An electron that might trap itself beside it wasn't sought. Only the nearest neighbours are listed, so longer bonds may be left out.", "The remaining notes are on the crystal's structure and ground state.", "At its size, the gap in r²SCAN is typically 20 to 40% too narrow, by our tests, and can be under half the real one."], "on_the_method": {"known_error": "This sort of defect wasn't checked systematically, but donors' levels deeper than 0.1 eV were 0.4 eV from measured ones on average, and anion vacancies' 0.6 eV; formation energies were 0.5 eV off for Schottky and Frenkel pairs, nearly all in halides, and a like calculation of neutral oxygen vacancies was 0.8 eV off."}}, "run_times": {"this_property": ["Our DFT code, r²SCAN single point (16 atoms, 30 k-points): 11 s on 4 vCPUs (AMD EPYC).", "Our DFT code, HSE06 single point with band energies (16 atoms, 48 k-points, bands at 3 k-points): 2.3 min on 16 vCPUs (Intel Xeon).", "Our DFT code, r²SCAN single point with band energies (16 atoms, 75 k-points, bands at 4 k-points): 8 s on 4 vCPUs (AMD EPYC).", "Our DFT code, r²SCAN DFPT Γ-point phonons, permittivity and Born charges with their ground state (16 atoms, 128 k-points, further k-points of its own for the field's response): 3.6 min on 16 vCPUs (AMD EPYC).", "pydefect, finite-size charge corrections, 19 runs: 2 to 4 s each on 4 vCPUs (AMD EPYC), summing to 44 s.", "Its runs, timed or not, include those on the perfect crystal, and any on an element, but not those behind its hull of competing phases."]}}